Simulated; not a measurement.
{"layers_of": "acac", "formula": "C5H7O2", "series": "Only the coverage changes.", "abbreviations": {"acac": "acetylacetonate, C5H7O2"}, "face": "Pt(111)", "about": "Part of a network of reactions for the thermal atomic layer deposition of Pt on itself. The slab was cut from the crystal at rev-vdW-DF2's lattice (a = 3.954 Å), and is 6.8 Å thick, with its lowest 50% of atoms held. In rev-vdW-DF2's tests of this slab with Cl, CO and an adatom, a finer k-mesh than the energies' moved an energy of adsorption by up to 0.02 eV (1.5%), a wider cell (where the site was the same) by 0.03 eV (1.7%), and more held layers by 0.04 eV (2.7%), where the percentages are of those energies' mean size.", "method": "Plane-wave PAW DFT in our DFT code. rev-vdW-DF2 made the structures and vibrations, from starts that learned potentials proposed, and r²SCAN+rVV10, optB88-vdW and RPBE are single points on those structures. optB88-vdW is close kin to rev-vdW-DF2, so their agreement shows little. RPBE has no dispersion, so it binds large fragments too weakly, to the slab and to each other. A star marks what is adsorbed. Energies are electronic, with no zero-point energy unless they say so. PET-MAD ran with D3 dispersion. The slab is Pt76, with its lowest 38 atoms held, in a cell of 1.29 nm² by 27.5 Å, with a dipole correction. Its k-mesh is 2×2 shifted for structures and 3×3 shifted for energies, which are extrapolated from a Gaussian smearing of 0.2 eV. Each energy had a search for lower electronic states. rev-vdW-DF2's also tested for a magnet, and the other methods have spin only where it found one. Each layer is the lowest that was found with every copy whole and touching the slab, and with no atom of the slab over about 1.8 Å from its site. It has to repeat with the cell, so an order that doesn't fit is missed. Copies may not come within bonding distance, of about 1.25 single bonds, except by metal, Si or B atoms, or as bare P. Nothing here tests a layer against breaking up, or against a compound of the film. The cell holds only a few copies, and some counts can't pack evenly in it. So where the binding jumps, and by how much, depends on the cell as well as on the ligand. ", "known_errors": ["Against 9 binding energies of H, O and small molecules on Ru, Rh and Ir, derived from measurements, the mean absolute error was 0.33 eV (29% of the mean size) in rev-vdW-DF2, 0.49 (43%) in r²SCAN+rVV10, 0.33 (29%) in optB88-vdW and 0.29 (25%) in RPBE. In rev-vdW-DF2, all of them were too strong. RPBE's error is mostly that of NH₃ and two alkanes, which it binds too weakly or not at all. In rev-vdW-DF2, 7 differences between them of over 0.2 eV (0.61 on average) were 25% off, and 100% had the right sign. So rev-vdW-DF2 missed our pass mark (0.2 eV and 25%, with differences under 50% off and 85% right in sign). Trends between faces are barely tested. No measured case had a halogen, a precursor or a large ligand, or was on Mo or a compound.", "Against the 7 densest layers seen in vacuum on Ru and Rh, the mean absolute error was 0.10 of a layer (17% of the mean size) in rev-vdW-DF2, 0.14 (23%) in r²SCAN+rVV10, 0.10 (17%) in optB88-vdW and 0.08 (14%) in RPBE. Ours end where one more molecule binds by under 30 kT, partly at assumed temperatures, and Cl's and Br's were 56% and 31% too dense in rev-vdW-DF2, though slow sticking may limit the measured ones. Against 2 measured falls of binding with coverage on Ru, the mean absolute error was 0.18 eV (41% of the mean size) in rev-vdW-DF2, 0.15 (34%) in r²SCAN+rVV10, 0.18 (40%) in optB88-vdW and 0.07 (16%) in RPBE. So rev-vdW-DF2 met our pass mark (20% in the layers, and 0.2 eV and 50% in the falls). No measured case was of a large ligand, or on Mo or a compound.", "For 42 random fragments and faces, a search twice as long from another seed differed by 0.010 eV a copy on average over 216 counts (4% of their mean change with coverage), and 0.24 at worst, where no atom of the slab had moved by over 0.8 Å. Where one had, it was 0.037 eV a copy on average over 69 counts (11% of their mean change with coverage), and 0.23 at worst.", "In 54 random cases with no spin in the narrower cells, VASP's r²SCAN+rVV10 gave the changes in a copy's mean energy with coverage within 0.011 eV of this program's on average (2.4% of their mean size), and 0.05 eV at worst."], "search": "At each count the learned potential PET-MAD began 48 to 96 relaxations, of ordered and random arrangements and of changes to the lowest. Another learned potential also ranked the lowest, with short anneals. DFT relaxed up to 5 of each count, and a lower one may exist.", "reaction": "5 CH4(g) + 2 H2O(g) → acac* + 8.5 H2(g)", "how_to_read": "A further copy's energy is the mean for those added since the row before. Structures have z from the clean slab's highest atom, and leave out H. Distances between copies leave out H.", "clean_face_in_rev-vdW-DF2": {"sides_Å": [[12.19, 0.0], [-6.09, 10.55]], "repeats_of_its_smallest_cell": 19, "work_function_eV": 5.95, "highest_atoms_Å": "Pt -1.60 6.85 -2.30; Pt -1.92 9.63 -2.30; Pt 1.61 0.18 -2.30; Pt 1.29 2.96 -2.30; Pt 0.96 5.74 -2.30; Pt 0.64 8.51 -2.30; Pt 3.85 1.85 -2.30; Pt 3.53 4.63 -2.30; Pt 3.21 7.40 -2.30; Pt 2.89 10.18 -2.30; Pt 6.42 0.74 -2.30; Pt 6.10 3.52 -2.30; Pt 5.78 6.29 -2.30; Pt 5.45 9.07 -2.30; Pt 8.66 2.40 -2.30; Pt 8.34 5.18 -2.30; Pt -4.17 7.96 -2.30; Pt 11.23 1.29 -2.30; Pt -1.28 4.07 -2.30; Pt -3.20 6.67 0.00; Pt -3.52 9.45 0.00; Pt 0.01 0.00 0.00; Pt -0.31 2.78 0.00; Pt -0.63 5.56 0.00; Pt -0.96 8.34 0.00; Pt 2.25 1.67 0.00; Pt 1.93 4.45 0.00; Pt 1.61 7.23 0.00; Pt 1.29 10.01 0.00; Pt 4.82 0.56 0.00; Pt 4.50 3.34 0.00; Pt 4.18 6.12 0.00; Pt 3.86 8.89 0.00; Pt 7.06 2.23 0.00; Pt 6.74 5.01 0.00; Pt 6.42 7.78 0.00; Pt 9.63 1.12 0.00; Pt 9.31 3.89 0.00"}, "layers": [{"copies": 1, "per_nm²": 0.8, "each_further_copy_eV": {"rev-vdW-DF2": 4.84, "r²SCAN+rVV10": 5.15, "optB88-vdW": 4.73, "RPBE": 7.25, "range": "2.52 eV, 46% of their mean size (0.42 eV without RPBE)", "signs": "agree"}, "in_rev-vdW-DF2": {"copies_by_their_bonds": {"C to 1 Pt (×2); O to 1 Pt (×2)": 1}, "bonds_to_the_slab_Å": {"C–Pt": "2.10 to 2.17", "O–Pt": "2.07 to 2.15"}, "mean_bader_charge_e": -0.32, "work_function_eV": 4.92, "largest_move_of_a_slab_atom_Å": 0.11, "structure_Å": "C 1.58 10.07 3.09; C 0.84 10.90 2.05; O 1.29 12.16 1.98; C -0.71 10.87 2.07; C -1.32 9.66 2.66; C -2.12 9.80 3.92; O -1.19 8.51 2.17"}}, {"copies": 2, "per_nm²": 1.6, "each_further_copy_eV": {"rev-vdW-DF2": 4.82, "r²SCAN+rVV10": 5.15, "optB88-vdW": 4.67, "RPBE": 7.43, "range": "2.76 eV, 50% of their mean size (0.48 eV without RPBE)", "signs": "agree"}, "mean_of_all_copies_eV": {"rev-vdW-DF2": 4.83, "r²SCAN+rVV10": 5.15, "optB88-vdW": 4.7, "RPBE": 7.34}, "in_rev-vdW-DF2": {"copies_by_their_bonds": {"C to 1 Pt (×2); O to 1 Pt (×2)": 2}, "bonds_to_the_slab_Å": {"C–Pt": "2.10 to 2.20", "O–Pt": "2.07 to 2.18"}, "to_the_nearest_other_copy_Å": "3.10", "mean_bader_charge_e": -0.38, "work_function_eV": 4.42, "largest_move_of_a_slab_atom_Å": 0.14, "structure_Å": "C 7.88 8.53 3.71; C 7.79 7.52 2.60; O 8.86 6.98 2.19; C 6.46 7.22 2.06; C 5.99 5.75 2.07; C 6.57 4.83 3.13; O 4.66 5.67 1.99; C 9.59 0.87 3.12; C 10.67 1.08 2.07; O 11.52 0.04 2.00; C 11.44 2.40 2.08; C 10.76 3.60 2.59; C 11.43 4.41 3.66; O 9.62 3.97 2.19"}}, {"copies": 3, "per_nm²": 2.3, "each_further_copy_eV": {"rev-vdW-DF2": 4.88, "r²SCAN+rVV10": 5.24, "optB88-vdW": 4.68, "RPBE": 7.64, "range": "2.96 eV, 53% of their mean size (0.56 eV without RPBE)", "signs": "agree"}, "mean_of_all_copies_eV": {"rev-vdW-DF2": 4.85, "r²SCAN+rVV10": 5.18, "optB88-vdW": 4.69, "RPBE": 7.44}, "in_rev-vdW-DF2": {"copies_by_their_bonds": {"C to 1 Pt (×2); O to 1 Pt (×2)": 3}, "bonds_to_the_slab_Å": {"C–Pt": "2.10 to 2.19", "O–Pt": "2.08 to 2.24"}, "to_the_nearest_other_copy_Å": "3.21", "mean_bader_charge_e": -0.42, "work_function_eV": 4.17, "largest_move_of_a_slab_atom_Å": 0.15, "structure_Å": "C 2.59 6.78 3.52; C 3.61 7.30 2.55; O 3.58 8.52 2.24; C 4.62 6.36 2.05; C 6.09 6.77 2.08; C 6.53 7.73 3.17; O 6.89 5.68 2.00; C 5.01 -1.16 3.53; C 4.06 -0.54 2.55; O 3.02 -1.18 2.23; C 4.37 0.80 2.05; C 3.29 1.88 2.09; C 2.24 1.79 3.17; O 3.84 3.11 2.01; C 10.69 4.94 3.51; C 10.62 3.78 2.55; O 11.69 3.19 2.24; C 9.30 3.38 2.06; C 8.91 1.90 2.09; C 9.52 1.04 3.18; O 7.57 1.76 2.01"}}, {"copies": 4, "per_nm²": 3.1, "each_further_copy_eV": {"rev-vdW-DF2": 5.99, "r²SCAN+rVV10": 6.69, "optB88-vdW": 5.53, "RPBE": 7.38, "range": "1.85 eV, 29% of their mean size (1.16 eV without RPBE)", "signs": "agree"}, "mean_of_all_copies_eV": {"rev-vdW-DF2": 5.13, "r²SCAN+rVV10": 5.56, "optB88-vdW": 4.9, "RPBE": 7.43}, "in_rev-vdW-DF2": {"copies_by_their_bonds": {"C to 1 Pt; O to 1 Pt": 2, "C to 1 Pt (×2); O to 1 Pt (×2)": 1, "O to 1 Pt": 1}, "bonds_to_the_slab_Å": {"C–Pt": "2.09 to 2.19", "O–Pt": "2.08 to 2.17"}, "to_the_nearest_other_copy_Å": "2.95 to 3.04", "mean_bader_charge_e": -0.27, "work_function_eV": 4.79, "largest_move_of_a_slab_atom_Å": 0.17, "structure_Å": "C 10.12 -3.28 4.33; C 10.15 -3.19 2.84; O 10.31 -4.25 2.21; C 10.05 -1.83 2.24; C 8.94 -1.01 2.88; C 9.30 0.38 3.32; O 7.83 -1.49 3.09; C 1.64 0.86 3.22; C 1.66 -0.62 2.92; O 0.76 -1.36 3.30; C 2.89 -1.22 2.23; C 4.16 -0.61 2.74; C 4.68 -1.15 4.04; O 4.79 0.31 2.20; C 9.53 4.05 3.16; C 8.81 4.83 2.07; O 9.25 6.10 1.99; C 7.27 4.79 2.07; C 6.65 3.57 2.62; C 5.75 3.68 3.80; O 6.86 2.41 2.16; C 2.19 4.14 6.93; C 1.75 4.92 5.70; O 1.22 6.03 5.87; C 2.03 4.31 4.42; C 1.63 4.77 3.17; C 0.70 5.91 2.99; O 2.11 4.11 2.14"}}, {"copies": 6, "per_nm²": 4.7, "each_further_copy_eV": {"rev-vdW-DF2": 6.41, "r²SCAN+rVV10": 7.0, "optB88-vdW": 6.07, "RPBE": 8.83, "range": "2.76 eV, 39% of their mean size (0.93 eV without RPBE)", "signs": "agree"}, "mean_of_all_copies_eV": {"rev-vdW-DF2": 5.56, "r²SCAN+rVV10": 6.04, "optB88-vdW": 5.29, "RPBE": 7.89}, "in_rev-vdW-DF2": {"copies_by_their_bonds": {"O to 1 Pt": 4, "C to 1 Pt; O to 1 Pt (×2)": 1, "C to 1 Pt (×2); O to 1 Pt (×2)": 1}, "bonds_to_the_slab_Å": {"C–Pt": "2.07 to 2.28", "O–Pt": "2.06 to 2.17"}, "to_the_nearest_other_copy_Å": "2.76 to 3.04", "mean_bader_charge_e": -0.32, "work_function_eV": 5.35, "largest_move_of_a_slab_atom_Å": 0.24, "structure_Å": "C 3.53 8.48 6.97; C 3.48 7.72 5.66; O 3.29 6.49 5.67; C 3.68 8.55 4.48; C 3.67 8.13 3.16; C 3.31 6.74 2.80; O 3.98 9.00 2.22; C 6.44 5.85 6.89; C 7.30 5.54 5.68; O 8.53 5.40 5.83; C 6.59 5.46 4.41; C 7.16 5.31 3.15; C 8.62 5.37 2.91; O 6.32 5.15 2.15; C -0.07 5.59 6.88; C -0.06 6.42 5.61; O 0.08 7.66 5.69; C -0.26 5.66 4.38; C -0.38 6.17 3.10; C -0.26 7.63 2.83; O -0.63 5.33 2.14; C -3.11 8.60 6.88; C -3.98 8.96 5.69; O -5.19 9.21 5.87; C -3.31 8.99 4.40; C -3.93 9.05 3.16; C -5.39 8.89 2.96; O -3.15 9.22 2.12; C 0.57 1.68 4.24; C 0.73 2.02 2.79; O -0.24 2.51 2.19; C 2.10 1.88 2.20; C 2.75 3.19 2.57; C 3.83 3.24 3.60; O 2.30 4.27 2.12; C 6.16 0.30 4.25; C 6.15 0.24 2.75; O 5.08 0.51 2.17; C 7.46 -0.04 2.07; C 8.28 1.26 2.12; C 9.32 1.40 3.20; O 7.52 2.35 1.97"}}, {"copies": 8, "per_nm²": 6.2, "each_further_copy_eV": {"rev-vdW-DF2": 7.2, "r²SCAN+rVV10": 7.79, "optB88-vdW": 6.79, "RPBE": 10.5, "range": "3.71 eV, 46% of their mean size (1.00 eV without RPBE)", "signs": "agree"}, "mean_of_all_copies_eV": {"rev-vdW-DF2": 5.97, "r²SCAN+rVV10": 6.48, "optB88-vdW": 5.67, "RPBE": 8.55}, "in_rev-vdW-DF2": {"copies_by_their_bonds": {"O to 1 Pt": 7, "C to 1 Pt; O to 1 Pt (×2)": 1}, "bonds_to_the_slab_Å": {"C–Pt": "2.06", "O–Pt": "2.08 to 2.19"}, "to_the_nearest_other_copy_Å": "2.70 to 2.77", "mean_bader_charge_e": -0.27, "work_function_eV": 5.42, "largest_move_of_a_slab_atom_Å": 0.25, "structure_Å": "C 4.32 3.01 6.98; C 3.84 2.44 5.67; O 3.22 1.36 5.64; C 4.21 3.18 4.47; C 3.91 2.76 3.16; C 2.90 1.69 2.95; O 4.49 3.39 2.19; C 9.33 3.40 6.92; C 8.50 3.38 5.66; O 7.27 3.24 5.74; C 9.24 3.53 4.41; C 8.71 3.64 3.13; C 7.26 3.61 2.85; O 9.55 3.78 2.13; C -1.87 8.95 6.98; C -1.64 7.98 5.83; O -1.27 6.82 6.07; C -1.79 8.51 4.49; C -1.41 7.84 3.33; C -1.03 6.41 3.32; O -1.30 8.58 2.25; C 12.25 0.73 6.92; C 11.44 0.61 5.65; O 10.19 0.62 5.71; C 12.21 0.46 4.43; C 11.71 0.50 3.13; C 10.34 0.96 2.84; O 12.53 0.26 2.14; C 4.37 8.08 6.90; C 4.56 7.38 5.57; O 4.79 6.16 5.56; C 4.45 8.23 4.40; C 4.44 7.83 3.07; C 4.83 6.46 2.66; O 4.06 8.73 2.19; C 1.66 5.35 6.84; C 1.22 4.53 5.65; O 0.30 3.71 5.79; C 1.88 4.81 4.38; C 1.44 4.36 3.12; C 0.27 3.48 2.94; O 2.13 4.74 2.10; C -4.59 6.42 6.88; C -4.60 7.28 5.63; O -4.76 8.51 5.74; C -4.36 6.57 4.38; C -4.14 7.14 3.13; C -4.45 8.55 2.83; O -3.67 6.36 2.19; C 0.40 11.20 4.20; C 0.24 10.76 2.77; O -0.72 11.23 2.14; C 1.29 9.88 2.13; C 1.43 8.52 2.78; C 1.48 8.41 4.27; O 1.55 7.45 2.15"}}, {"copies": 9, "per_nm²": 7.0, "each_further_copy_eV": {"rev-vdW-DF2": 8.81, "r²SCAN+rVV10": 9.41, "optB88-vdW": 8.4, "RPBE": 12.69, "range": "4.29 eV, 44% of their mean size (1.01 eV without RPBE)", "signs": "agree"}, "mean_of_all_copies_eV": {"rev-vdW-DF2": 6.28, "r²SCAN+rVV10": 6.8, "optB88-vdW": 5.97, "RPBE": 9.01}, "in_rev-vdW-DF2": {"copies_by_their_bonds": {"O to 1 Pt": 8, "H to 1 Pt; O to 1 Pt": 1}, "bonds_to_the_slab_Å": {"H–Pt": "1.98", "O–Pt": "2.06 to 2.16"}, "to_the_nearest_other_copy_Å": "2.70 to 2.77", "mean_bader_charge_e": -0.24, "work_function_eV": 5.21, "largest_move_of_a_slab_atom_Å": 0.23, "structure_Å": "C 4.12 5.22 7.02; C 3.95 4.82 5.58; O 3.61 3.65 5.35; C 4.23 5.77 4.50; C 3.92 5.50 3.13; C 3.09 4.35 2.74; O 4.37 6.27 2.23; C -1.33 8.41 6.94; C -1.66 7.71 5.65; O -2.40 6.71 5.68; C -1.09 8.24 4.43; C -1.52 7.88 3.14; C -2.61 6.93 2.90; O -0.85 8.40 2.16; C 3.50 9.81 6.90; C 2.75 9.74 5.59; O 1.51 9.79 5.59; C 3.54 9.52 4.40; C 3.04 9.50 3.10; C 1.65 9.92 2.82; O 3.86 9.13 2.15; C 0.83 2.56 6.82; C 0.22 1.86 5.63; O -0.20 0.70 5.73; C 0.15 2.63 4.39; C -0.06 2.10 3.11; C -0.17 0.65 2.85; O -0.13 2.93 2.11; C 9.81 3.52 6.93; C 9.35 2.98 5.59; O 8.80 1.88 5.56; C 9.54 3.82 4.41; C 9.38 3.36 3.09; C 9.06 1.96 2.79; O 9.52 4.19 2.11; C 5.26 1.08 7.08; C 4.36 0.88 5.88; O 3.13 0.89 6.04; C 4.98 0.65 4.59; C 4.33 0.79 3.34; C 2.96 1.33 3.28; O 5.05 0.54 2.29; C -4.74 9.12 7.03; C -5.14 8.72 5.62; O -6.19 8.04 5.52; C -4.29 9.11 4.53; C -4.51 8.91 3.16; C -5.66 8.13 2.67; O -3.66 9.40 2.30; C 7.26 5.59 7.04; C 6.89 4.68 5.90; O 6.56 3.51 6.11; C 6.94 5.26 4.56; C 6.70 4.56 3.34; C 6.17 3.18 3.36; O 6.95 5.19 2.25; C 1.59 7.03 6.94; C 1.12 6.33 5.68; O 0.31 5.40 5.77; C 1.66 6.84 4.43; C 1.20 6.55 3.14; C 0.14 5.58 2.88; O 1.78 7.16 2.16"}}], "denser_layers": "The search stopped once further copies bound over 3.5 eV more weakly than a lone one on PET-MAD. Beyond 8 in the cell further copies bind over 3.5 eV more weakly than a lone one in rev-vdW-DF2, so those rows are forced packings. A real layer may saturate well before that.", "lower_structures": ["In rev-vdW-DF2, with 8 in the cell, a start in which two copies came within bonding distance ended 1.42 eV a cell lower, so that layer is at best metastable.", "In rev-vdW-DF2, with 9 in the cell, a start in which two copies came within bonding distance ended 4.44 eV a cell lower, so that layer is at best metastable."], "whether_the_methods_agree_on_further_copies": {"margin_eV": 0.05, "on_each_member's_sign": {"agree": 7, "disagree": 0}, "on_each_pair's_order": {"agree": 16, "disagree": 3, "too_close_to_tell": 2}}, "run_times": ["a search for a fragment's layers with the learned potential PET-MAD (216 atoms): 8,910 s on 16 vCPUs (Intel Xeon).", "anneals by molecular dynamics, and relaxations with a learned potential, and not DFT, 7 runs (90 to 202 atoms): 99 to 175 s each on one shared H100.", "relaxations with a learned potential, and not DFT, 7 runs (90 to 202 atoms): 2 to 10 s each on one shared H100.", "rev-vdW-DF2 relaxation of a slab in our DFT code, 30 runs (76 to 202 atoms): 85 to 2,519 s each on 16 vCPUs (AMD EPYC, Intel Xeon).", "rev-vdW-DF2 single point on a slab in our DFT code, with a search for lower electronic states, 8 runs (76 to 188 atoms): 122 to 4,331 s each on 16 vCPUs (AMD EPYC, Intel Xeon).", "r²SCAN+rVV10 single point on a slab in our DFT code, with a search for lower electronic states, 7 runs (76 to 188 atoms): 314 to 945 s each on 16 vCPUs (AMD EPYC, Intel Xeon).", "optB88-vdW single point on a slab in our DFT code, with a search for lower electronic states, 7 runs (76 to 188 atoms): 112 to 333 s each on 16 vCPUs (AMD EPYC, Intel Xeon).", "RPBE single point on a slab in our DFT code, with a search for lower electronic states, 7 runs (76 to 188 atoms): 87 to 178 s each on 16 vCPUs (AMD EPYC, Intel Xeon).", "rev-vdW-DF2 single point on a slab in our DFT code, with a search for lower electronic states (202 atoms): 857 s on 32 vCPUs (Intel Xeon).", "r²SCAN+rVV10 single point on a slab in our DFT code, with a search for lower electronic states (202 atoms): 312 s on 32 vCPUs (AMD EPYC).", "optB88-vdW single point on a slab in our DFT code, with a search for lower electronic states (202 atoms): 130 s on 32 vCPUs (Intel Xeon).", "RPBE single point on a slab in our DFT code, with a search for lower electronic states (202 atoms): 61 s on 32 vCPUs (AMD EPYC)."]}